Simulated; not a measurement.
{"material": "amorphous Si₀.₉Sn₀.₁O₂ on GaN", "family": "amorphous insulators on GaN and silicon carbide", "design": {"channel": "GaN", "host": "Si", "guest": "Sn", "share": 0.1, "nitrogen": 0}, "what": "one cell of amorphous Si₀.₉Sn₀.₁O₂", "formula": "Sn4O78Si35", "method": "Quenched from the melt with the learned potential PET-MAD, which also gave the vibrations, and relaxed with its cell in r²SCAN (our DFT code). The gap with vibrations is from one snapshot, so its difference from the gap at rest is noisy. A gap is at Γ. It passes over one filled level for every 20 anions, and up to as many empty ones that are spread over fewer than ten atoms. The optical permittivity is from r²SCAN in VASP.", "check_against_measurements": {"summary": "Barriers for holes were compared with 18 photoemission values from three groups, mostly of simple oxides on GaN. A change of insulator within one group's values was 0.63 eV off, against 1.03 eV for predicting no change, but among the metal oxides alone it was hardly better than predicting no change. Barriers for electrons failed the same check (1.6 eV off, no better than no change), and oxynitrides, the interface's own dipole and the other properties are unchecked.", "properties": {"barrier for holes": {"bar": "missed, with an error in a change of 0.63 eV, where 0.5 was allowed and predicting no change gives 1.03", "least_change_taken_as_resolved": "0.65 eV"}}, "failed": {"barrier for electrons": "an error in a change of 1.63 eV, against a bar of 0.50 and 1.60 for predicting no change"}}, "known_limit": "Against 12 measured cases on GaN and SiC, ten of this method's conduction edges were within about 0.8 eV, as often high as low. MgO's was about 3 eV too low, and that of an oxide of Al and Ti 1.5 eV too high. So a change in the barrier for electrons between insulators was no better than predicting none.", "caveats": ["By our own rule, a cell is partly crystallised if its cations' strongest Bragg peak is over half a perfect crystal's. Glassy ones have 0.15 to 0.4 of it, and some lie between.", "The hybrid's gaps of these glasses can miss those of real films by about 2 eV either way. Silica's is 9.9 eV against a measured 8.9 (Afanas'ev and Stesmans, 2000), and MgO's barriers on GaN are 2.3 eV for holes and 0.1 for electrons, against a measured 1.2 and 2.8 (Supardan and colleagues, 2019)."], "quench_ps": 13.8, "partly_crystallised": false, "density_g_cm3": 2.604, "optical_permittivity_zz": 2.266, "gap_ev": {"r2scan": 4.735, "hse06": 5.964, "dielectric_dependent_pbe0": 8.816, "dielectric_dependent_pbe0_with_vibrations": 9.832}, "cations": {"Si": {"anions_around": 4.0, "median_bond_angstrom": 1.622}, "Sn": {"anions_around": 4.25, "median_bond_angstrom": 1.939}}, "largest_force_left_ev_angstrom": 0.066, "structure_from_learned_potential": {"lattice_angstrom": [[12.061, 0.0, 0.0], [0.0, 12.061, 0.0], [0.0, 0.0, 12.061]], "sites_fractional": [["O", 0.2991, 0.976, 0.222], ["Si", 0.4404, 0.756, 0.066], ["O", 0.913, 0.9005, 0.0233], ["O", 0.7783, 0.006, 0.8793], ["Si", 0.1608, 0.0128, 0.8065], ["O", 0.9388, 0.5059, 0.1416], ["Sn", 0.731, 0.5511, 0.8229], ["O", 0.5809, 0.5432, 0.985], ["Si", 0.6022, 0.5749, 0.1157], ["O", 0.3782, 0.5323, 0.8831], ["O", 0.5779, 0.586, 0.7852], ["Si", 0.7725, 0.1602, 0.1744], ["O", 0.281, 0.8871, 0.4216], ["Si", 0.489, 0.6123, 0.463], ["O", 0.0291, 0.7511, 0.7721], ["O", 0.7368, 0.4999, 0.5612], ["Si", 0.3404, 0.4087, 0.8371], ["Si", 0.6812, 0.0275, 0.7894], ["O", 0.707, 0.9534, 0.6805], ["Sn", 0.2647, 0.2624, 0.496], ["O", 0.9924, 0.5244, 0.8118], ["O", 0.4899, 0.0821, 0.223], ["O", 0.4579, 0.526, 0.3619], ["O", 0.9354, 0.1168, 0.9683], ["O", 0.5081, 0.3005, 0.3117], ["Si", 0.9442, 0.3965, 0.8047], ["O", 0.4, 0.3196, 0.9159], ["O", 0.9614, 0.7824, 0.205], ["Si", 0.132, 0.2751, 0.1212], ["O", 0.9193, 0.9148, 0.6734], ["O", 0.6709, 0.1578, 0.7473], ["Si", 0.034, 0.4046, 0.4316], ["O", 0.423, 0.0963, 0.6909], ["O", 0.2155, 0.2361, 0.6478], ["O", 0.7983, 0.1317, 0.3037], ["O", 0.3684, 0.1316, 0.4831], ["O", 0.3832, 0.4079, 0.7134], ["Si", 0.8169, 0.3957, 0.5896], ["Sn", 0.9013, 0.6988, 0.4916], ["O", 0.2767, 0.962, 0.8502], ["O", 0.7612, 0.2742, 0.5814], ["O", 0.4844, 0.5387, 0.5756], ["Si", 0.9886, 0.8594, 0.3108], ["Si", 0.0276, 0.8841, 0.7439], ["O", 0.2174, 0.7729, 0.2505], ["Si", 0.9732, 0.7923, 0.0715], ["Si", 0.867, 0.0509, 0.3862], ["O", 0.8272, 0.4237, 0.7289], ["O", 0.9904, 0.0987, 0.3979], ["O", 0.474, 0.725, 0.9361], ["O", 0.0777, 0.1767, 0.1963], ["O", 0.9978, 0.302, 0.3536], ["Si", 0.8516, 0.0146, 0.9911], ["O", 0.1342, 0.9488, 0.6858], ["O", 0.1304, 0.3912, 0.1881], ["Si", 0.2232, 0.8974, 0.3008], ["Si", 0.5405, 0.4313, 0.3096], ["O", 0.877, 0.9312, 0.3259], ["O", 0.4012, 0.1124, 0.9771], ["O", 0.456, 0.2699, 0.1133], ["O", 0.9319, 0.4089, 0.5249], ["Si", 0.9285, 0.2455, 0.0025], ["Si", 0.193, 0.7161, 0.1323], ["O", 0.1526, 0.3909, 0.4873], ["Si", 0.5248, 0.2118, 0.21], ["Si", 0.4949, 0.598, 0.8945], ["O", 0.816, 0.0269, 0.5083], ["O", 0.314, 0.7107, 0.0739], ["O", 0.456, 0.8855, 0.1015], ["O", 0.4727, 0.8858, 0.3197], ["O", 0.5702, 0.9814, 0.8487], ["O", 0.2119, 0.3682, 0.8314], ["O", 0.6618, 0.4433, 0.3695], ["O", 0.9724, 0.6183, 0.612], ["Si", 0.4327, 0.9608, 0.2144], ["Si", 0.4605, 0.4088, 0.6062], ["O", 0.0335, 0.511, 0.3437], ["O", 0.1069, 0.7836, 0.0512], ["O", 0.776, 0.0487, 0.0982], ["O", 0.7903, 0.8071, 0.5386], ["O", 0.8526, 0.2519, 0.1139], ["Si", 0.8485, 0.5743, 0.0689], ["O", 0.7332, 0.599, 0.1364], ["Si", 0.959, 0.6396, 0.7437], ["Si", 0.1544, 0.2669, 0.7587], ["O", 0.6524, 0.2151, 0.174], ["Si", 0.7103, 0.5485, 0.4367], ["O", 0.2504, 0.2458, 0.0694], ["Si", 0.808, 0.9255, 0.598], ["O", 0.5812, 0.1359, 0.5494], ["O", 0.3974, 0.3566, 0.5035], ["O", 0.1365, 0.5984, 0.16], ["O", 0.8056, 0.5081, 0.9585], ["Si", 0.0654, 0.188, 0.3314], ["O", 0.0962, 0.9389, 0.2953], ["O", 0.0503, 0.9515, 0.8607], ["Si", 0.4127, 0.8611, 0.4393], ["O", 0.0146, 0.7825, 0.4172], ["O", 0.9062, 0.6864, 0.0226], ["O", 0.1535, 0.1467, 0.8241], ["O", 0.4655, 0.9423, 0.5328], ["Sn", 0.4196, 0.0347, 0.8383], ["O", 0.1897, 0.1865, 0.3747], ["O", 0.4241, 0.729, 0.4692], ["Si", 0.0576, 0.5024, 0.2101], ["O", 0.8865, 0.3241, 0.9013], ["O", 0.0281, 0.3153, 0.7412], ["Si", 0.3727, 0.2355, 0.0172], ["O", 0.5704, 0.3369, 0.6443], ["O", 0.0514, 0.2936, 0.0166], ["O", 0.5266, 0.6832, 0.1414], ["Si", 0.6433, 0.2231, 0.63], ["O", 0.8233, 0.6012, 0.39], ["O", 0.6187, 0.645, 0.4446], ["Si", 0.4573, 0.0764, 0.5618], ["O", 0.5597, 0.4691, 0.1825], ["O", 0.8277, 0.6661, 0.7682]]}, "structure_after_r2scan": {"lattice_angstrom": [[12.081, -0.064, 0.026], [-0.064, 11.658, 0.21], [0.026, 0.21, 12.254]], "sites_fractional": [["O", 0.2985, 0.9811, 0.2251], ["Si", 0.4383, 0.7646, 0.0629], ["O", 0.9173, 0.9176, 0.0317], ["O", 0.7576, 0.9734, 0.8887], ["Si", 0.1663, 0.0246, 0.8093], ["O", 0.9294, 0.5067, 0.1283], ["Sn", 0.741, 0.5629, 0.8037], ["O", 0.5546, 0.5402, 0.9927], ["Si", 0.593, 0.578, 0.1144], ["O", 0.378, 0.5612, 0.8543], ["O", 0.5891, 0.6092, 0.7932], ["Si", 0.7714, 0.16, 0.1741], ["O", 0.2748, 0.8784, 0.4184], ["Si", 0.4869, 0.6041, 0.4816], ["O", 0.0447, 0.7653, 0.7595], ["O", 0.749, 0.4996, 0.5666], ["Si", 0.3413, 0.4267, 0.8401], ["Si", 0.6746, 0.0072, 0.7893], ["O", 0.7074, 0.9308, 0.6866], ["Sn", 0.2649, 0.2581, 0.4926], ["O", 0.0058, 0.5368, 0.8121], ["O", 0.4954, 0.0833, 0.2213], ["O", 0.4558, 0.5146, 0.3851], ["O", 0.8938, 0.1282, 0.9403], ["O", 0.5016, 0.2966, 0.3147], ["Si", 0.9571, 0.4066, 0.8074], ["O", 0.339, 0.3711, 0.9613], ["O", 0.9616, 0.7754, 0.1998], ["Si", 0.1284, 0.2492, 0.129], ["O", 0.924, 0.9312, 0.6662], ["O", 0.6781, 0.1429, 0.7457], ["Si", 0.0377, 0.4016, 0.4217], ["O", 0.415, 0.102, 0.6796], ["O", 0.1876, 0.2253, 0.6295], ["O", 0.8002, 0.1201, 0.2987], ["O", 0.3798, 0.1381, 0.4701], ["O", 0.4364, 0.3786, 0.7621], ["Si", 0.832, 0.3926, 0.5925], ["Sn", 0.9084, 0.6865, 0.4892], ["O", 0.277, 0.9673, 0.8603], ["O", 0.7777, 0.2658, 0.5864], ["O", 0.4853, 0.5339, 0.5989], ["Si", 0.9887, 0.8485, 0.3057], ["Si", 0.0329, 0.903, 0.7359], ["O", 0.2173, 0.769, 0.2427], ["Si", 0.9729, 0.7986, 0.069], ["Si", 0.8595, 0.0351, 0.387], ["O", 0.8416, 0.4241, 0.7294], ["O", 0.983, 0.0792, 0.4108], ["O", 0.4783, 0.7428, 0.9367], ["O", 0.0692, 0.1567, 0.2121], ["O", 0.9955, 0.2888, 0.362], ["Si", 0.832, 0.0139, 0.9891], ["O", 0.1439, 0.9704, 0.6867], ["O", 0.111, 0.3776, 0.1721], ["Si", 0.2207, 0.8936, 0.2978], ["Si", 0.5395, 0.4299, 0.3221], ["O", 0.8739, 0.9123, 0.3305], ["O", 0.4054, 0.1576, 0.946], ["O", 0.4628, 0.2769, 0.109], ["O", 0.9427, 0.4129, 0.5214], ["Si", 0.9311, 0.2418, 0.0006], ["Si", 0.1917, 0.717, 0.1249], ["O", 0.1621, 0.3948, 0.464], ["Si", 0.5276, 0.2181, 0.2092], ["Si", 0.4963, 0.6137, 0.893], ["O", 0.7974, 0.0142, 0.5033], ["O", 0.3122, 0.7148, 0.0664], ["O", 0.4513, 0.896, 0.102], ["O", 0.4675, 0.8811, 0.3218], ["O", 0.5539, 0.9725, 0.8376], ["O", 0.2246, 0.3901, 0.7845], ["O", 0.6593, 0.4362, 0.3836], ["O", 0.9904, 0.6176, 0.6099], ["Si", 0.4311, 0.9619, 0.2169], ["Si", 0.4706, 0.3975, 0.6344], ["O", 0.0262, 0.5048, 0.3264], ["O", 0.1061, 0.7921, 0.0477], ["O", 0.76, 0.0506, 0.0953], ["O", 0.8022, 0.7912, 0.5494], ["O", 0.8621, 0.2472, 0.1146], ["Si", 0.8393, 0.5802, 0.057], ["O", 0.7253, 0.6034, 0.1242], ["Si", 0.9751, 0.6507, 0.7356], ["Si", 0.1591, 0.2755, 0.7434], ["O", 0.6578, 0.2288, 0.1816], ["Si", 0.7095, 0.5459, 0.444], ["O", 0.2554, 0.2196, 0.1027], ["Si", 0.8075, 0.9159, 0.6008], ["O", 0.5881, 0.1284, 0.551], ["O", 0.3856, 0.3514, 0.5494], ["O", 0.1337, 0.5933, 0.1468], ["O", 0.7911, 0.5206, 0.948], ["Si", 0.061, 0.1705, 0.3438], ["O", 0.0939, 0.9353, 0.29], ["O", 0.0482, 0.9664, 0.8539], ["Si", 0.4063, 0.8562, 0.4405], ["O", 0.0228, 0.7648, 0.4072], ["O", 0.9018, 0.6974, 0.0138], ["O", 0.1744, 0.1624, 0.8255], ["O", 0.459, 0.939, 0.5312], ["Sn", 0.4145, 0.0502, 0.8312], ["O", 0.1852, 0.1695, 0.385], ["O", 0.4186, 0.7216, 0.4792], ["Si", 0.0476, 0.4965, 0.1947], ["O", 0.9122, 0.3521, 0.92], ["O", 0.0301, 0.3175, 0.7443], ["Si", 0.3627, 0.2524, 0.0278], ["O", 0.5894, 0.332, 0.6394], ["O", 0.0627, 0.2409, 0.0157], ["O", 0.522, 0.6909, 0.1408], ["Si", 0.6561, 0.2131, 0.6291], ["O", 0.8187, 0.6017, 0.3879], ["O", 0.6158, 0.6407, 0.4583], ["Si", 0.4593, 0.077, 0.5562], ["O", 0.5582, 0.4769, 0.1988], ["O", 0.8442, 0.68, 0.7561]]}, "run_times": ["r²SCAN and HSE06 on the channel's crystal in our DFT code (4 atoms): 11 s on 16 vCPUs (Intel Xeon).", "melt, quench and vibrations of the glass with PET-MAD, 6 runs (117 atoms): 1,488 to 1,783 s each on 4 vCPUs (Intel Xeon).", "r²SCAN relaxation of the glass in our DFT code, 6 runs (117 atoms): 205 to 580 s each on 16 vCPUs (AMD EPYC, Intel Xeon).", "levels of the glass in our DFT code, once with HSE06 and twice with dielectric-dependent PBE0, 6 runs (117 atoms): 222 to 464 s each on 16 vCPUs (AMD EPYC).", "melt and quench of the insulator on the channel with PET-MAD, 10 runs (297 atoms): 711 to 2,022 s each on 16 vCPUs (AMD EPYC, Intel Xeon).", "r²SCAN relaxation of the stack in our DFT code, 10 runs (387 atoms): 517 to 1,446 s each on 16 vCPUs (AMD EPYC, Intel Xeon)."]}